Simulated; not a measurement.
{"formula": "YPdSn3", "space_group": "Cmmm", "property": "optical response and colour of a metal", "method": {"name": "r²SCAN", "program": "dft", "known_error": "In our tests on 21 metals, its reflectance near 633 nm missed the measured one by 4 percentage points in the median, but by 19 to 28 in copper, TiN and AuAl₂, and in an earlier test by 38 in VN."}, "notes": ["The spectrum is that of independent particles, without local fields or spin–orbit coupling. The free electrons' damping isn't calculated, but taken as 0.1 eV. The transitions between bands are smeared by 0.1 eV, and their lifetimes, which would smooth peaks and dips, are left out.", "A reflectance is a flat surface's at normal incidence, and the colour is that of its mirror reflection in daylight. They and ε are means over polarisations. The film is free-standing and has that mean ε, and the sunlight is AM1.5G. The sphere is far smaller than the wavelength, and a value for a range is a mean over photon energy.", "The lowest plasmon is taken as the first energy at which ε₁ rises through zero with an ε₂ under 2, or under 5 if that zero is sharp. The strongest peak of energy loss can lie far higher. Over 8 eV ε₁ often grazes zero, so the plasmon can be many eV wide, and another zero could have counted. Its energy hasn't been tested against measurement.", "The remaining notes are on the crystal's structure and ground state.", "r²SCAN puts grey tin, the reference for Sn, about 0.1 eV per atom too far below white tin, the metal (against the real difference in Mehl et al., arXiv:2010.07168). So a metal's formation energy can be about 0.1 eV too high for each Sn atom, as our fit to measured intermetallics also finds, with a wide scatter. That changes its energy above the hull only where elemental Sn is a competing phase."], "values": {"unscreened_plasma_energy_of_free_electrons_eV": 3.92, "least_unscreened_plasma_energy_over_polarisations_eV": 2.08, "polarisation_of_plasmon_and_onset": "along a", "lowest_plasmon_eV": 12.94, "interband_onset_eV": null, "reflectance_percent": {"450 nm": 56, "550 nm": 58, "633 nm": 59, "650 nm": 59}, "permittivity_at_633_nm": {"ε1": 0.81, "ε2": 25}, "interband_ε2": {"0.5 eV": 28, "0.75 eV": 27, "1 eV": 27, "1.25 eV": 31, "1.5 eV": 32, "2 eV": 25, "3 eV": 15, "5 eV": 7.7}, "colour_CIELAB": {"L*": 81, "a*": 0, "b*": 2, "C*": 2}, "sunlight_absorbed_by_an_opaque_piece_percent": 41, "daylight_through_a_10_nm_film_percent": 19, "width_of_hyperbolic_range_eV": 0.0, "absorption_of_a_small_sphere_in_water_um2_per_um3": {"400 to 700 nm": 14, "700 to 1350 nm": 3.9}, "mean_interband_ε2_from_800_to_2500_nm": 29}, "structure": {"cell": {"a": 4.544, "b": 24.497, "c": 4.439}, "sites": [["Y", "4i", 0, 0.1668, 0], ["Pd", "4j", 0, 0.3855, 0.5], ["Sn", "4i", 0, 0.4422, 0], ["Sn", "4j", 0, 0.0586, 0.5], ["Sn", "4j", 0, 0.2821, 0.5]], "relaxed_in": "r²SCAN", "starting_structure": "a guess, made by putting other elements into a known structure and scaling its cell"}, "ground_state": {"method": "r²SCAN", "program": "dft", "energy_above_hull_meV_per_atom": 60, "magnetic_order": "none"}, "notes_on_the_results": {"notes": ["The free electrons' plasma energy is 3.92 eV (4.7 along a, 2.1 along b and 4.4 along c). The plasmon is given for light polarised along a, where the crystal conducts best. That polarisation's ε₁ first rises through zero at 0.94 eV, but with an ε₂ of 34 that is too damped to count as a plasmon. The lowest zero that is sharp, or has little loss, is the plasmon at 12.94 eV.", "Up to 8 eV, the mean ε₂ of the transitions between bands has a local peak of 32 at 1.4 eV. For light polarised along a, the ε₂ of the transitions between bands is already over 1 at 0.3 eV, the lowest energy that is looked at, so no onset is given. A clear window, in which it stays under 1 just above the plasmon, is looked for only where the plasmon lies under 5 eV.", "At 633 nm, by axis, ε is −3.4 + 23i along a, 12 + 31i along b and −6.1 + 21i along c. Depending on the polarisation, it reflects 59% along a, 57% along b and 60% along c, a contrast of 4 points by the unrounded values.", "The absorption of a small sphere of it in water has no strong, clear peak between 0.5 and 5 eV, but rises to 68 μm² per μm³ by 5 eV. The sphere's plasmon needs ε₁ near −3.5 and a small ε₂.", "From 1.40 eV to 2.48 eV, ε₁ is negative for one polarisation and positive for another, and that is the widest of several such stretches. But to count as hyperbolic it has to be larger in size than ε₂ in both, and no such range is 0.05 eV wide. Within that stretch it comes nearest at 2.03 eV, where ε is −3.5 + 22i along a, 10 + 32i along b and −6.3 + 20i along c."]}, "run_times": {"this_property": ["r²SCAN single point with independent-particle optics (10 atoms, 240 k-points, 161 bands, k·p interpolation between the k-points): 4.9 min on 4 vCPUs (Intel Xeon)."]}}